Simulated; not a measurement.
{"formula": "YSbO2S", "space_group": "P2_1/m", "property": "orbital make-up of the electronic states", "method": {"name": "r²SCAN, with Löwdin's projections of the states", "program": "our DFT code", "known_error": "In our tests on 61 crystals, our DFT code and VASP agreed within 0.05 eV on a centre and 1 point on a share nine times in ten, but another choice of orbitals often changes a share by 10 to 60% of itself, and typically moves a centre by 0.1 eV, or by 0.3 for an early metal's d and 0.7 for a metal's p."}, "notes": ["Our DFT code projects the states on free atoms' orbitals, made orthogonal by Löwdin's method, and our own script averages over energy, so counts and shares are approximate.", "A shell's centre is the mean energy of the middle 80% of its filled states, over all its element's atoms, and its marks are the means around their 10% and 90% points. Its count includes its share of the bonds, so a formally empty shell has one too.", "What a shell has below the lowest energy that is counted, as in the 2s bands of N, O and F, is left out, so its count can be short.", "Energies are from the valence-band top, and states are counted down to −12 eV, or −17 for Sb 5s. A shell may have gaps between its marks, so its centre is a mean and needn't be a level. Weight in a distant band can pull a mark far out, and the centre too.", "The shares of the highest filled and the lowest empty state are means over any states that are degenerate with them. Those within 0.3 eV can differ, since a flatter band nearby can outweigh that state.", "The rest of the states lies in shells that aren't named, such as most elements' outer s, or in no orbital, as between the atoms. Most metals' empty p shells aren't projected on, so their neighbours' counts and shares take in part of that weight.", "The d shell of Y is wide enough to take in part of the neighbours' states, so its weight in the filled states can be too high.", "These states are calculated without spin–orbit coupling, which would split Sb 5p.", "The remaining notes are on the crystal's structure and ground state.", "The gap in r²SCAN is typically 20 to 30% too narrow, by our tests."], "structure": {"cell": {"a": 6.267, "b": 3.899, "c": 7.572, "beta": 105.17}, "sites": [["Y", "2e", 0.2056, 0.25, 0.4314], ["Sb", "2e", 0.1805, 0.25, 0.9067], ["O", "2e", 0.9865, 0.25, 0.6451], ["O", "2e", 0.9877, 0.25, 0.1068], ["S", "2e", 0.5721, 0.25, 0.3129]], "relaxed_in": "r²SCAN", "starting_structure": "a calculated one from the Alexandria database"}, "values": {"filled_shells": {"Y 4d": {"electrons_per_atom": 1.4, "centre_eV": -3.79, "lower_mark_eV": -9.7, "upper_mark_eV": -1.1}, "Sb 5s": {"electrons_per_atom": 1.6, "centre_eV": -7.13, "lower_mark_eV": -10.0, "upper_mark_eV": -1.0}, "Sb 5p": {"electrons_per_atom": 1.6, "centre_eV": -4.57, "lower_mark_eV": -7.0, "upper_mark_eV": -1.7}, "O 2p": {"electrons_per_atom": 5.0, "centre_eV": -4.32, "lower_mark_eV": -7.2, "upper_mark_eV": -2.4}, "S 3p": {"electrons_per_atom": 4.8, "centre_eV": -1.69, "lower_mark_eV": -3.5, "upper_mark_eV": -0.7}}, "shares_within_0.3_eV_of_the_valence_band_top_percent": {"S 3p": 59, "O 2p": 16, "Sb 5s": 14, "Y 4d": 5, "Sb 5p": 3, "the rest": 3}, "shares_within_0.3_eV_of_the_conduction_band_bottom_percent": {"Sb 5p": 49, "Y 4d": 26, "O 2p": 6, "S 3p": 2, "the rest": 17}, "shares_of_the_highest_filled_state_percent": {"S 3p": 62, "O 2p": 16, "Sb 5s": 13, "Y 4d": 3, "Sb 5p": 3, "the rest": 2}, "shares_of_the_lowest_empty_state_percent": {"Sb 5p": 53, "Y 4d": 24, "O 2p": 6, "S 3p": 2, "the rest": 16}}, "ground_state": {"method": "r²SCAN", "program": "our DFT code", "energy_above_hull_meV_per_atom": 85, "magnetic_order": "none"}, "run_times": {"this_property": ["Our DFT code, r²SCAN single point with density of states (10 atoms, 112 k-points, 1,008-point k-mesh for the density of states): 16 s on 16 vCPUs (AMD EPYC)."]}}